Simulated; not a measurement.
{"formula": "CsRb2CoCl5", "space_group": "I4/mcm", "property": "relaxed structure and formation energy", "method": {"name": "r²SCAN+U+rVV10 (U = 2.3 eV on Co)", "program": "dft", "known_error": "On oxides and halides with a U in our tests, it missed measured formation enthalpies by 0.03 eV per atom and volumes by 2% on average. Its competing phases and elements may have used any of our builds. Put on one zero, their energies agreed within 0.13 meV per atom in nine of ten, but about one magnetic run in fifty ended in another state."}, "notes": ["A learned potential took the relaxation's first steps, and DFT finished it. No distortion of lower symmetry was looked for, except any that an order of spins or orbitals brings, so the crystal may be unstable against one.", "The hull is built from a list of measured and predicted phases of these elements, in the same method. Most of those were relaxed by a learned potential and then loosely by DFT, which in a few left the potential's cell as it was.", "The energies of the metals with a U, and of O₂, F₂ and Cl₂, each have a shift that is fitted to measured formation enthalpies.", "A label such as Cl1 counts that element's sites, in the structure's order.", "The formation energy is relative to bcc Cs, bcc Rb, Co's fitted energy and Cl₂'s fitted energy.", "Our list of phases has no other structure of this formula, so none was compared.", "In our tests on five chlorides and bromides, the gap in r²SCAN with a U was up to 1.5 eV too narrow.", "r²SCAN+U+rVV10 can choose the wrong magnetic order, or give one to a crystal that really has none."], "caution": "Some of these results are doubtful; see the notes after them.", "structure": {"cell": {"a": 8.762, "c": 14.239}, "sites": [["Cs", "4a", 0, 0, 0.25], ["Rb", "8h", 0.1616, 0.6616, 0], ["Co", "4b", 0, 0.5, 0.25], ["Cl", "4c", 0, 0, 0], ["Cl", "16l", 0.1434, 0.6434, 0.349]], "relaxed_in": "r²SCAN+U+rVV10 (U = 2.3 eV on Co)", "before_relaxation": {"source": "a calculated one from the Alexandria database", "space_group": "I4/mcm", "cell": {"a": 9.11, "c": 14.443}, "sites": [["Cs", "4a", 0, 0, 0.25], ["Rb", "8h", 0.168, 0.668, 0], ["Co", "4b", 0, 0.5, 0.25], ["Cl", "4c", 0, 0, 0], ["Cl", "16l", 0.1372, 0.6372, 0.3473]]}}, "values": {"formation_energy_eV_per_atom": -1.905, "energy_above_hull_meV_per_atom": 0, "band_gap_eV": 3.57, "gap_is_direct": true, "least_direct_gap_eV": 3.57, "density_g_per_cm3": 3.28, "volume_Å3_per_atom": 30.37, "magnetic_order": "antiferromagnetic", "kind_of_order_is_decided_in_this_method": false, "net_moment_μB_per_formula_unit": 0.0, "dimensions_of_bonding": 3, "is_polar": false, "nearest_neighbours_Å": {"Co–Cl": 2.27, "Rb–Cl": 3.24, "Cs–Cl": 3.56}, "neighbours": {"Cs": "10 Cl (2 at 3.56 and 8 at 3.65 Å)", "Rb": "8 Cl (2 at 3.24, 2 at 3.29 and 4 at 3.43 Å)", "Co": "4 Cl at 2.27 Å [CoCl₄ tetrahedron, angles 103 to 113°]", "Cl1": "4 Rb at 3.29 Å and 2 Cs at 3.56 Å", "Cl2": "1 Co at 2.27 Å, 3 Rb (1 at 3.24 and 2 at 3.43 Å) and 2 Cs at 3.65 Å"}, "lowest_mixture_of_other_formulas": [{"formula": "Rb3CoCl5", "space_group": "I4/mcm", "share_of_atoms": 0.5, "formation_energy_eV_per_atom": -1.879, "structure_is_from": "the Materials Project"}, {"formula": "Cs2CoCl4", "space_group": "Pnma", "share_of_atoms": 0.389, "formation_energy_eV_per_atom": -1.82, "structure_is_from": "the Materials Project"}, {"formula": "RbCl", "space_group": "Pm-3m", "share_of_atoms": 0.111, "formation_energy_eV_per_atom": -2.226, "structure_is_from": "the Materials Project"}], "energy_above_that_mixture_meV_per_atom": -11}, "notes_on_the_results": {"notes": ["The lowest orders that were compared lie within 1 meV per magnetic atom of each other, so in this method the crystal would order only below about 10 K, if at all, unless other pairs of spins couple more strongly.", "The RbCl in the mixture lies 5 meV per atom below its usual form, which is in space group Fm-3m (COD 9009736).", "The relaxed crystal is itself among the listed phases, one from Alexandria.", "The magnetic order is undecided, since the lowest states are too close to rank with confidence.", "The gap depends on the order: in r²SCAN+U+rVV10 and on the same k-points, another state, with a net moment of 3.0 μB per formula unit, has a gap that is 0.11 eV narrower.", "Occupations of the d shells' natural orbitals, out of 1 for each spin, with U = 2.3 eV on Co: Co, majority 1.00 × 5 and minority 0.99 × 2, 0.12 × 2, 0.10.", "The electrons with a U may settle in several states, and this is the lowest that a search found in this cell.", "The band gap is direct, at the zone-boundary point k = (0, 0, 1). Here k is in the reciprocal axes of the conventional cell."]}, "run_times": {"relaxation_and_ground_state": ["The learned potential PET-OMat, first guess at the structure, which DFT may not use (18 atoms): 11 s on 4 vCPUs (Intel Xeon).", "r²SCAN+U+rVV10 single point, 8 runs (18 atoms, spin-polarised): from 22 s to 41 s (both of those: 16 k-points) on 4 vCPUs (Intel Xeon), summing to 4.1 min.", "r²SCAN+U+rVV10 single point, 7 runs (spin-polarised): from 16 s (36 atoms, 8 k-points, light settings) to 26 s (36 atoms, 16 k-points, light settings) on 16 vCPUs, summing to 2.4 min.", "r²SCAN+U+rVV10 search for the lowest filling of the orbitals, 2 runs (18 atoms, 9 k-points, spin-polarised, light settings): 35 s to 3.1 min each on 4 vCPUs (Intel Xeon).", "r²SCAN+U+rVV10 relaxation (18 atoms, 16 k-points, spin-polarised, 5 steps): 16 s on 16 vCPUs (Intel Xeon).", "r²SCAN+U+rVV10 single point (18 atoms, 16 k-points, light settings): 33 s on 4 vCPUs (Intel Xeon).", "r²SCAN+U+rVV10 single point with band energies, 2 runs (18 atoms, 75 k-points, spin-polarised): 33 s (bands at 29 k-points) and 45 s (bands at 37 k-points) on 16 vCPUs (Intel Xeon).", "Together these used 97 vCPU-minutes."]}}